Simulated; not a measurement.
{"formula": "TaV2", "space_group": "Fd-3m", "property": "the elastic constants, and the bulk, shear and Young's moduli", "method": {"name": "small strains, starting from the crystal as relaxed in BLYP", "program": "our DFT code", "run_in": "BLYP", "as_run": ["Our DFT code strained the relaxed crystal, in BLYP."], "in_general": "The cell is strained slightly along each independent direction, its atoms are relaxed, and the elastic constants are read from the stresses, in the ground state's own method and magnetic order. The moduli are Hill's means for a dense polycrystal at 0 K. They say how a perfect crystal gives at first, and nothing of when it yields or breaks. Our DFT code, VASP or ABINIT gives the forces and stresses, and our own scripts fit the constants to them. Outside our DFT code they also relax the atoms, and they correct VASP's stress for its cutoff."}, "notes": ["Our DFT code strained the relaxed crystal, in BLYP."], "structure": {"origin_choice": 2, "cell": {"a": 7.2}, "sites": [["Ta", "8a", 0.125, 0.125, 0.125], ["V", "16d", 0.5, 0.5, 0.5]], "relaxed_in": "BLYP", "starting_structure": "a measured one from the Crystallography Open Database"}, "values": {"bulk_modulus_in_GPa": 184, "shear_modulus_in_GPa": 27, "Young's_modulus_in_GPa": 76}, "notes_on_the_results": {"notes": ["Elastic constants in GPa (atoms relaxed under strains of about 2%): C₁₁ = 226, C₁₂ = 163, C₄₄ = 23.8.", "A polycrystal, by Hill's mean: bulk modulus 184 GPa, shear modulus 26.6 GPa, Young's modulus 76.2 GPa, Poisson's ratio 0.43."]}, "run_times": {"this_calculation": ["Our DFT code, BLYP relaxation in a fixed cell for the elastic constants, 2 runs (6 atoms, 13×13×13 k-mesh, 3 steps): 13 to 18 s each on 16 vCPUs (AMD EPYC)."]}}